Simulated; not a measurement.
{"step": "Ru(dmbd)(CO)3* → Ru(CH3C(CH)C(CH2)CH3)(CO)3* + H*", "covered_by": "CO*, 12 in the cell, or 7.5 a nm²", "abbreviations": {"dmbd": "2,3-dimethylbutadiene, C6H10"}, "face": "Ru(0001)", "about": "Part of a network of reactions for the thermal atomic layer deposition of Ru on itself. The slab was cut from the crystal at rev-vdW-DF2's lattice (a = 2.711, c = 4.276 Å), and is 6.4 Å thick, with its lowest 50% of atoms held. In rev-vdW-DF2's tests of this slab with Cl, CO and an adatom, a finer k-mesh than the energies' moved an energy of adsorption by up to 0.01 eV (0.5%), a wider cell (where the site was the same) by 0.01 eV (0.6%), and more held layers by 0.07 eV (3.3%), where the percentages are of those energies' mean size.", "method": "Plane-wave PAW DFT in our DFT code. rev-vdW-DF2 made the structures and vibrations, from starts that learned potentials proposed, and r²SCAN+rVV10, optB88-vdW and RPBE are single points on those structures. optB88-vdW is close kin to rev-vdW-DF2, so their agreement shows little. RPBE has no dispersion, so it binds large fragments too weakly, to the slab and to each other. A star marks what is adsorbed. Energies are electronic, with no zero-point energy unless they say so. PET-MAD ran with D3 dispersion. The slab is Ru100, with its lowest 50 atoms held, in a cell of 1.59 nm² by 25 Å, with a dipole correction. Its k-mesh is 2×2 shifted for structures and 3×3 shifted for energies, which are extrapolated from a Gaussian smearing of 0.2 eV. Each energy had a search for lower electronic states. rev-vdW-DF2's also tested for a magnet, and the other methods have spin only where it found one. In a bond or a structure the slab's atoms are marked (s) and the layer's (l), and z is from the slab's highest atom under the layer alone. Atoms count as bonded within 1.22 times the sum of their covalent radii plus 0.1 Å, and hollows of different stacking aren't told apart. Wavenumbers are with the slab held still, so by the reduced mass the stretch of a bond to one of its atoms is too low, by up to about half where that atom is much the lighter. The layer is held still too, so the stretch of a heavy atom's bond to one of its light atoms can be several times too low. The layer's copies are spectators, and whatever the equation names is added to them. Every structure has that same count, which stay whole on the slab but are arranged anew, and its energy is taken against the layer alone, as its own search arranged it, which needn't be the lowest way. What is added can squeeze the spectators into the rest of a small cell, which can cost more than on a wide face at this coverage. Only a metal atom that is added, bare or in a complex, may bond to spectators, and not if one of its ligands is their like. Any other bond to one counts as another species, and so as another step. Whether such a layer would form, or last at a process's temperature, isn't tested here. Each reactant and product is at its lowest found, in a cell of its own with the whole layer. But Ru(dmbd)(CO)3* was sought by landing the free molecule, so a lower form may lie behind a barrier. A path may pass through such a form, and the values still count from the given one.", "the_layer_alone_in_rev-vdW-DF2": {"copies_by_their_bonds": {"C to 1 Ru": 9, "C to 3 Ru": 3}}, "search": "The learned potential PET-MAD began 18 scans and 40 guesses with the bonds half made, tried tops in 128 further arrangements of the spectators, and refined the lowest. DFT tried 2 of its lowest paths, and a lower one may exist. Moves between sites, of the spectators too, are taken to be faster than the step.", "known_errors": ["Against 15 barriers of small molecules on Ru, Rh, Ir and NiAl, derived from measurements (three are those of functionals that match molecular beams, one of them RPBE), the mean absolute error was 0.41 eV (46% of the mean size) in rev-vdW-DF2, 0.50 (55%) in r²SCAN+rVV10, 0.35 (39%) in optB88-vdW and 0.16 (18%) in RPBE. On average rev-vdW-DF2 put the 7 from the gas 0.56 eV (77%) too low, the 5 splittings on the surface 0.29 eV (31%) too low and the 3 recombinations 0.28 eV (22%) too high. In rev-vdW-DF2, 29 differences between them of over 0.2 eV (0.87 on average) were 58% off, and 86% had the right sign. So rev-vdW-DF2 missed our pass mark (0.2 eV and 25%, with differences under 50% off and 85% right in sign). RPBE met it. Trends between faces are barely tested. No measured case had a halogen, a precursor or a large ligand, or was on Mo or a silicide.", "In all 26 whole reactions that were checked against tabulated enthalpies (of metal halides, carbonyls and RuO₄), all four methods put the way from the gaseous precursor to the film too far uphill, by a mean 1.6 to 1.9 eV a molecule (47% to 57% of the mean size). Their spread doesn't show this error, and how it's shared among the steps is unknown.", "That check is of clean faces. Among spectators only two values were checked, water's binding among O on Ru and CO's barrier to burning among O on Rh (with 0.44 of a layer, against the measured 0.5), and the mean absolute error was 0.18 eV (20% of the mean size) in rev-vdW-DF2, 0.33 (37%) in r²SCAN+rVV10, 0.18 (21%) in optB88-vdW and 0.27 (30%) in RPBE. These are too few for a pass.", "A lower arrangement may exist. A fragment that is no step's reactant has seldom had such a start.", "Of 161 random states and tops on covered faces, a search twice as long from another seed found one lower by over 0.1 eV for 29 (18%), by 1.12 eV at most, and only a higher one for 25. It found one for 1 of the 2 that had none.", "In 14 random cases with no spin in the narrower cells, VASP's r²SCAN+rVV10 gave the saddles' heights over their two ends within 0.008 eV of this program's on average (1.0% of their mean size), and 0.04 eV at worst."], "outcome": "On the lowest proposed path DFT couldn't converge this step's saddle, so the barrier is only an estimate, which may be too high or too low. The top is no stationary point: DFT relaxed it with its reacting coordinates held where PET-MAD's path was highest, and with springs on any other bond within the adsorbate that was about to part. ", "top_above_the_free_molecule_eV": {"clean": {"rev-vdW-DF2": -3.49, "r²SCAN+rVV10": -4.22, "optB88-vdW": -3.22, "RPBE": -0.35}}, "entrance": "PET-MAD pressed the molecule through the layer onto the slab and lifted it off in several ways, and DFT relaxed only the highest point of the lowest one or two, with the height of its centre held and springs that keep its bonds from stretching far, which can raise it. A point whose layer then moved by over 0.8 Å is passed over, so the easiest way in may be lower. It lay 5.7 Å from the slab, and at -0.19 eV against the free molecule in rev-vdW-DF2. So no clear barrier over the gas was seen, but the potential may hide one further in. The layer moved by up to 0.3 Å in that relaxation, so a point further in may lie higher.", "in_rev-vdW-DF2": {"apart": {"Ru(dmbd)(CO)3*": "Ru to 3 Ru; C to 1 Ru; C to 3 Ru (×2); O to 1 Ru (×2)", "H*": "H to 3 Ru"}, "at_the_top": {"bonds_to_the_slab_Å": {"Ru1–Ru(s)": [2.64, 2.74, 2.75], "C11–Ru(s)": [2.04], "H12–Ru(s)": [1.66], "C18–Ru(s)": [2.01, 2.09, 2.13], "C20–Ru(s)": [2.1, 2.43], "O21–Ru(s)": [2.26], "C22–Ru(s)": [2.12]}, "own_bonds_Å": {"Ru1–C2": 2.3, "Ru1–C5": 2.24, "C2–C5": 1.4, "C5–C6": 1.5, "Ru1–C10": 2.2, "C5–C10": 1.49, "Ru1–C11": 2.5, "C10–C11": 1.43, "C10–C14": 1.5, "Ru1–O19": 2.26, "C18–O19": 1.24, "Ru1–C20": 1.95, "C20–O21": 1.22, "Ru1–C22": 2.05, "C22–O23": 1.18}, "bader_charge_e": -0.75, "bader_charges_e": {"Ru1": 0.69, "C2": -0.11, "C5": -0.05, "C6": 0.04, "C10": -0.08, "C11": -0.25, "C14": 0.04, "C18": 0.44, "O19": -1.07, "C20": 0.57, "O21": -1.08, "C22": 0.77, "O23": -1.07}, "work_function_eV": {"the_layer_alone": 6.45, "with_it": 5.81}, "wavenumbers_cm-1": "820i 66 88 119 120 131 134 160 166 178 180 196 214 242 246 258 276 285 301 312 331 334 353 377 384 402 419 451 457 459 473 491 525 561 606 722 765 831 896 920 953 979 995 1005 1081 1228 1283 1324 1334 1353 1376 1390 1415 1426 1434 1462 1484 1544 1807 1821 2861 2948 2968 2983 3011 3045 3056 3060 3150", "to_the_nearest_spectators_Å": ["H13–O(l) 2.38", "H12–C(l) 2.53", "H15–O(l) 2.54"]}}, "notes": ["The two faces' tops are bound in unlike ways, so their difference includes a change of path.", "In RPBE the reactant lies above the free molecule at this structure, so barriers and rates from that state mean little there."], "doubts": ["Some of these results are doubtful; see the notes after them."], "notes_on_the_results": {"doubts": ["Ru(dmbd)(CO)3* on the clean face has a ligand that touches its Ru only by another atom than the usual C, which is 2.70 Å away.", "In rev-vdW-DF2 1 of 4 starts of Ru(dmbd)(CO)3* on the clean face didn't stay as they were. The lowest of those became Ru(dmbd)(CO)2* + CO*, 0.15 eV above the given state, which may be short-lived."]}, "run_times": ["a search for a fragment's layers with the learned potential PET-MAD (162 atoms): 6,387 s on 16 vCPUs (Intel Xeon).", "anneals by molecular dynamics, and relaxations with a learned potential, and not DFT (124 atoms): 108 s on one shared H100.", "relaxations with a learned potential, and not DFT (124 atoms): 2 s on one shared H100.", "rev-vdW-DF2 relaxation of a slab in our DFT code, 4 runs (124 atoms): 232 to 694 s each on 16 vCPUs (AMD EPYC).", "rev-vdW-DF2 single point on a slab in our DFT code, with a search for lower electronic states, 3 runs (124 to 147 atoms): 62 to 3,045 s each on 16 vCPUs (AMD EPYC, Intel Xeon).", "a search for a fragment's poses with the learned potential PET-MAD (123 atoms): 978 s on 16 vCPUs (AMD EPYC).", "a search for a step's saddles with the learned potential PET-MAD, 2 runs (123 to 147 atoms): 1,520 to 3,632 s each on 16 vCPUs (AMD EPYC, Intel Xeon).", "a search for a fragment's poses among spectators with the learned potential PET-MAD (147 atoms): 1,620 s on 16 vCPUs (Intel Xeon).", "rev-vdW-DF2 search for a saddle and its ends in our DFT code, with the learned potential PET-MAD choosing the steps (147 atoms): 34,234 s on 16 vCPUs (Intel Xeon).", "r²SCAN+rVV10 single point on a slab in our DFT code, with a search for lower electronic states, 2 runs (124 to 147 atoms): 342 to 593 s each on 16 vCPUs (AMD EPYC, Intel Xeon).", "optB88-vdW single point on a slab in our DFT code, with a search for lower electronic states, 2 runs (124 to 147 atoms): 107 to 455 s each on 16 vCPUs (AMD EPYC, Intel Xeon).", "RPBE single point on a slab in our DFT code, with a search for lower electronic states, 2 runs (124 to 147 atoms): 152 to 328 s each on 16 vCPUs (Intel Xeon).", "rev-vdW-DF2 force constants of an adsorbate by finite differences in our DFT code, 4 runs (147 atoms): 4,670 to 5,591 s each on 16 vCPUs (Intel Xeon)."]}